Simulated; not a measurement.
{"formula": "Cu5Au2Ga2", "space_group": "P-1", "property": "orbital make-up of the electronic states", "method": {"name": "r²SCAN, with Löwdin's projections of the states", "program": "our DFT code", "known_error": "In our tests on 61 crystals, our DFT code and VASP agreed within 0.05 eV on a centre and 1 point on a share nine times in ten, but another choice of orbitals often changes a share by 10 to 60% of itself, and typically moves a centre by 0.1 eV, or by 0.3 for an early metal's d and 0.7 for a metal's p."}, "notes": ["Our DFT code projects the states on free atoms' orbitals, made orthogonal by Löwdin's method, and our own script averages over energy, so counts and shares are approximate.", "A shell's centre is the mean energy of the middle 80% of its filled states, over all its element's atoms, and its marks are the means around their 10% and 90% points. Its count includes its share of the bonds, so a formally empty shell has one too.", "Energies are from the Fermi level, and states are counted down to −12 eV, or −17 for Ga 4s and Ga 4p. A shell may have gaps between its marks, so its centre is a mean and needn't be a level. Weight in a distant band can pull a mark far out, and the centre too.", "Densities of states are of both spins, and are converged to about 5%, except beside narrow peaks and in dips. Those at the Fermi level are averaged over about 0.1 eV, so beside a steep edge they take in its tail.", "The rest of the states lies in shells that aren't named, such as most elements' outer s, or in no orbital, as between the atoms. Most metals' empty p shells aren't projected on, so their neighbours' counts and shares take in part of that weight.", "These states are calculated without spin–orbit coupling, which would split Au 5d."], "caution": "The crystal's structure or ground state is in some doubt; see the notes after the results.", "values": {"filled_shells": {"Cu 3d": {"electrons_per_atom": 9.8, "centre_eV": -3.16, "lower_mark_eV": -4.7, "upper_mark_eV": -2.1}, "Au 5d": {"electrons_per_atom": 9.7, "centre_eV": -5.01, "lower_mark_eV": -6.4, "upper_mark_eV": -2.8}, "Ga 4s": {"electrons_per_atom": 1.4, "centre_eV": -7.04, "lower_mark_eV": -9.9, "upper_mark_eV": -1.4}, "Ga 4p": {"electrons_per_atom": 2.7, "centre_eV": -4.11, "lower_mark_eV": -7.6, "upper_mark_eV": -0.6}}, "states_at_the_fermi_level_per_eV_per_atom": 0.25, "mean_states_per_eV_per_atom_in_ranges_from_the_fermi_level": {"−1.5 to 0 eV": 0.31, "−0.3 to 0 eV": 0.26, "0 to 0.3 eV": 0.25, "0 to 1.5 eV": 0.26}, "shares_at_the_fermi_level_percent": {"Ga 4p": 36, "Cu 3d": 18, "Au 5d": 7, "Ga 4s": 6, "the rest": 33}, "states_at_the_fermi_level_per_eV_per_atom_of_its_element": {"Cu 3d": 0.079, "Au 5d": 0.078, "Ga 4s": 0.072, "Ga 4p": 0.4}}, "structure": {"cell": {"a": 4.905, "b": 5.02, "c": 6.328, "alpha": 89.33, "beta": 68.53, "gamma": 62.66}, "sites": [["Cu", "1a", 0, 0, 0], ["Cu", "2i", 0.0418, 0.6355, 0.7184], ["Cu", "2i", 0.121, 0.117, 0.5996], ["Au", "2i", 0.4723, 0.2055, 0.8463], ["Ga", "2i", 0.4454, 0.35, 0.3102]], "relaxed_in": "r²SCAN", "starting_structure": "a calculated one from the Alexandria database"}, "ground_state": {"method": "r²SCAN", "program": "our DFT code", "energy_above_hull_meV_per_atom": 80, "magnetic_order": "none"}, "notes_on_the_results": {"notes": ["Within 1.5 eV of the Fermi level the density of states, per eV and atom and averaged over about 0.1 eV, is highest (0.39) at the lower end of that range. Within 1.5 eV of the Fermi level it is lowest (0.23) at +0.05 eV.", "The remaining notes are on the crystal's structure and ground state.", "Started from a learned potential's guess instead, DFT relaxes the crystal into another form, with space group P-1 and 13.74 Å³ per atom, which is 45 meV per atom lower, and which the energy above the hull doesn't count."]}, "run_times": {"this_property": ["Our DFT code, r²SCAN single point with density of states (9 atoms, 432 k-points, 3,060-point k-mesh for the density of states): 2.5 min on 16 vCPUs (Intel Xeon)."]}}